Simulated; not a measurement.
{"formula": "Ac2MnSnO6", "space_group": "C2/m", "property": "altermagnetism and spin splitting", "method": {"name": "r²SCAN+U (U = 1.7 eV on Mn)", "program": "dft", "known_error": "Its classing of a given order agreed with a second analysis for all 137 antiferromagnets in our tests, so it is as sure as the calculated order and structure."}, "notes": ["The values leave out spin–orbit coupling.", "The remaining notes are on the crystal's structure and ground state.", "In our tests on oxides of divalent Mn or Ni, the gap in r²SCAN with a U was mostly too narrow, by up to 1.8 eV.", "r²SCAN+U can choose the wrong magnetic order, or give one to a crystal that really has none."], "structure": {"cell": {"a": 10.119, "b": 5.797, "c": 5.882, "beta": 125.28}, "sites": [["Mn", "2a", 0, 0, 0], ["Ac", "4i", 0.2497, 0, 0.7391], ["Sn", "2d", 0, 0.5, 0.5], ["O", "4i", 0.2579, 0, 0.169], ["O", "8j", 0.0508, 0.2534, 0.3083]], "relaxed_in": "r²SCAN+U (U = 1.7 eV on Mn)", "starting_structure": "a calculated one from the Alexandria database"}, "values": {"is_altermagnet": false, "largest_spin_moment_within_a_sphere_μB": 4.2}, "ground_state": {"method": "r²SCAN+U", "program": "dft", "energy_above_hull_meV_per_atom": 0, "magnetic_order": "antiferromagnetic"}, "notes_on_the_results": {"notes": ["In the calculated order, spins are opposed in all of the Mn–Mn pairs at 5.80 Å and in half at 5.83 Å. The real crystal's pattern can be another.", "It isn't an altermagnet, since a translation takes one spin's atoms to the other's, which makes the two spins' bands the same at every k-point. None of the orders that were searched is one."]}}